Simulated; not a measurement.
{"formula": "Li3V5O8", "space_group": "C2/m", "property": "relaxed structure and formation energy", "method": {"name": "r²SCAN+U (U = 1 eV on V)", "program": "dft", "known_error": "On oxides and halides with a U in our tests, it missed measured formation enthalpies by 0.03 eV per atom and volumes by 1% on average. Its competing phases and elements may have used any of our builds. Put on one zero, their energies agreed within 0.13 meV per atom in nine of ten, but about one magnetic run in fifty ended in another state."}, "notes": ["A learned potential took the relaxation's first steps, and DFT finished it. No distortion of lower symmetry was looked for, except any that an order of spins or orbitals brings, so the crystal may be unstable against one.", "The hull is built from a list of measured and predicted phases of these elements, in the same method. Most of those were relaxed by a learned potential and then loosely by DFT, which in a few left the potential's cell as it was.", "The energies of the metals with a U, and of O₂, F₂ and Cl₂, each have a shift that is fitted to measured formation enthalpies.", "A label such as Li1 counts that element's sites, in the structure's order.", "The formation energy is relative to bcc Li, V's fitted energy and O₂'s fitted energy.", "Our list of phases has no other structure of this formula, so none was compared.", "In our tests on oxides, the gap in r²SCAN with a U missed measured ones by 0.5 eV on average, and was about as often too wide as too narrow.", "r²SCAN+U can choose the wrong magnetic order, or give one to a crystal that really has none.", "With a U, an order of the d orbitals can distort a crystal far more than it really does."], "caution": "Some of these results are doubtful; see the notes after them.", "structure": {"cell": {"a": 10.239, "b": 5.868, "c": 5.939, "beta": 124.48}, "sites": [["Li", "2a", 0, 0, 0], ["Li", "4e", 0.25, 0.25, 0], ["V", "2b", 0, 0.5, 0], ["V", "2c", 0, 0, 0.5], ["V", "2d", 0, 0.5, 0.5], ["V", "4f", 0.25, 0.25, 0.5], ["O", "4i", 0.2509, 0, 0.7363], ["O", "4i", 0.2525, 0, 0.2667], ["O", "8j", 0.0043, 0.2548, 0.2606]], "relaxed_in": "r²SCAN+U (U = 1 eV on V)", "before_relaxation": {"source": "a calculated one from the Materials Project", "space_group": "R-3m", "cell": {"a": 6.073, "c": 14.873}, "sites": [["Li", "9d", 0.5, 0, 0.5], ["V", "3a", 0, 0, 0], ["V", "3b", 0, 0, 0.5], ["V", "9e", 0.5, 0, 0], ["O", "6c", 0, 0, 0.2572], ["O", "18h", 0.1601, 0.8399, 0.5901]]}}, "values": {"formation_energy_eV_per_atom": -2.401, "energy_above_hull_meV_per_atom": 6, "band_gap_eV": 0.25, "gap_is_direct": false, "least_direct_gap_eV": 0.4, "density_g_per_cm3": 4.56, "volume_Å3_per_atom": 9.19, "magnetic_order": "ferrimagnetic", "kind_of_order_is_decided_in_this_method": false, "net_moment_μB_per_formula_unit": 2.0, "dimensions_of_bonding": 3, "is_polar": false, "nearest_neighbours_Å": {"V–O": 2.03, "Li–O": 2.13}, "neighbours": {"Li1 and Li2": "6 O at 2.13 to 2.15 Å [LiO₆ octahedron, angles 86 to 94°]", "V1 and V2": "6 O at 2.08 to 2.12 Å [VO₆ octahedron, angles 87 to 93°]", "V3 and V4": "6 O at 2.03 to 2.09 Å [VO₆ octahedron]", "O1 and O3": "4 V at 2.03 to 2.12 Å and 2 Li at 2.13 to 2.15 Å", "O2": "3 V (2 at 2.03 and 1 at 2.09 Å) and 3 Li (1 at 2.13 and 2 at 2.15 Å)"}, "shortest_distances_of_other_pairs_Å": {"Li–Li": 2.93, "Li–V": 2.93, "V–V": 2.93}, "lowest_mixture_of_other_formulas": [{"formula": "Li2V5O7", "space_group": "P-1", "share_of_atoms": 0.583, "formation_energy_eV_per_atom": -2.353, "structure_is_from": "our own calculations"}, {"formula": "LiVO2", "space_group": "R-3m", "share_of_atoms": 0.417, "formation_energy_eV_per_atom": -2.481, "structure_is_from": "the Materials Project"}], "energy_above_that_mixture_meV_per_atom": 6}, "notes_on_the_results": {"notes": ["The crystal's structure is within 0.1 Å of space group R-3m.", "The crystal's relaxation began in space group R-3m with 16 atoms in the primitive cell, and didn't keep that symmetry.", "Through its 6 O, each Li shares edges with 4 Li and 8 V, and corners with 6 V. Through their 6 O, V1 and V2 each share edges with 6 Li and 6 V, and corners with 6 V (V–O–V 175 to 177°). Through their 6 O, V3 and V4 each share edges with 4 Li and 8 V, and corners with 6 Li.", "The magnetic order is undecided, since the lowest states are too close to rank with confidence.", "Occupations of the d shells' natural orbitals, out of 1 for each spin, with U = 1 eV on V: V2, majority 0.96, 0.95, 0.76, 0.19, 0.17 and minority 0.16, 0.15, 0.08, 0.07 × 2; V1, majority 0.96, 0.93, 0.85, 0.18, 0.17 and minority 0.15, 0.14, 0.07, 0.06 × 2; V3, majority 0.98, 0.97, 0.33, 0.25, 0.21 and minority 0.21, 0.20, 0.12, 0.09, 0.08; V4, majority 0.98, 0.96, 0.28, 0.24, 0.21 and minority 0.22, 0.20, 0.12, 0.10, 0.09.", "The electrons with a U may settle in several states, and this is the lowest that a search found in this cell. The orbitals with a U have less symmetry than the starting structure, and the atoms were free to follow.", "The band gap runs from the top of the valence bands at the zone-boundary point k = (0.5, 0.5, −0.5) in the majority spin to the bottom of the conduction bands at the zone-boundary point k = (0.5, 0.5, 0) in the other. The least direct gap within one spin lies at the zone-boundary point k = (0.5, 0.5, 0). Here k is in the reciprocal axes of the conventional cell."]}, "run_times": {"relaxation_and_ground_state": ["r²SCAN+U single point, 23 runs: from 4 s (16 atoms, 108 k-points, light settings) to 1.9 min (16 atoms, 300 k-points, spin-polarised) on 4 vCPUs, summing to 10 min.", "r²SCAN+U search for the lowest filling of the orbitals, 3 runs (16 atoms, 16 k-points, spin-polarised, light settings): 17 s to 3.3 min each on 4 vCPUs (Intel Xeon), summing to 5.9 min.", "r²SCAN+U relaxation, 2 runs (16 atoms, spin-polarised): 22 s (5×5×5 k-mesh, 6 steps) and 4.6 min (294 k-points, 8 steps) on 4 vCPUs.", "r²SCAN+U relaxation, 2 runs (16 atoms, spin-polarised): 6 s (5×5×5 k-mesh, 8 steps) and 7 s (7×7×7 k-mesh, 10 steps) on one H100 GPU.", "r²SCAN+U single point with band energies, 2 runs (16 atoms, 300 k-points, spin-polarised): 28 s (bands at 29 k-points) and 86 s (bands at 241 k-points) on 4 vCPUs.", "Together these used 92 vCPU-minutes and 13 s of an H100."]}}